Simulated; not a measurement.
{"material": "amorphous Fe₇₅B₂₀Zr₅", "nominal_atomic_percent": {"B": 20.0, "Fe": 75.0, "Zr": 5.0}, "how_its_cells_were_made": "The learned potential PET-OMat-S 1.0 cooled 4 melts of about 100 atoms (starting temperature 2400 to 2700 K) at 66 to 75 K/ps, with its pressure corrected to DFT's, to 45% of their starting temperature, and then to 300 K in a few ps. VASP, in r²SCAN at one k-point, with collinear spin from a ferromagnetic start, then relaxed each glass's atoms and volume at 0 K. So fast a quench leaves more disorder than a real glass has, and the composition may really crystallise or unmix.", "cell": "Number 1 of 4. One cell's values scatter about the glass's.", "atoms_in_the_cell": {"B": 20, "Fe": 75, "Zr": 5}, "structure": {"method": "A learned potential's quench, relaxed in r²SCAN by VASP.", "cubic_cell_side_angstrom": 10.352, "positions_angstrom": {"B": [[8.12, 10.03, 8.77], [8.89, 1.56, 3.12], [4.69, 2.92, 2.75], [9.92, 8.18, 6.78], [0.2, 8.67, 10.17], [6.62, 2.39, 8.1], [10.06, 5.46, 2.78], [5.32, 4.54, 9.35], [6.66, 3.84, 5.24], [5.43, 0.47, 9.89], [1.17, 1.43, 5.47], [8.88, 6.64, 3.27], [5.85, 5.88, 2.23], [5.32, 4.93, 5.08], [9.8, 4.85, 9.12], [1.23, 5.32, 6.22], [3.74, 1.07, 0.14], [5.9, 0.01, 3.04], [1.14, 0.18, 1.83], [4.65, 1.25, 3.47]], "Fe": [[5.49, 0.33, 5.23], [8.45, 1.47, 7.8], [9.19, 8.27, 8.68], [2.23, 1.96, 8.97], [0.89, 4.05, 7.76], [0.75, 6.57, 9.84], [4.54, 6.2, 8.33], [3.11, 0.83, 4.86], [2.13, 0.29, 7.08], [10.18, 6.26, 7.57], [8.56, 9.3, 0.36], [1.27, 7.39, 5.81], [1.95, 10.25, 10.26], [5.78, 6.42, 6.41], [1.78, 9.41, 4.01], [2.5, 2.94, 3.44], [3.92, 4.94, 2.95], [7.36, 6.02, 4.6], [1.33, 8.55, 8.26], [2.88, 7.14, 3.9], [0.31, 1.85, 7.27], [10.33, 3.34, 2.81], [2.53, 2.95, 6.27], [2.25, 6.24, 7.96], [6.47, 8.46, 5.4], [3.47, 3.16, 0.91], [3.5, 5.58, 0.11], [5.7, 3.96, 1.04], [5.54, 3.99, 7.16], [5.0, 2.42, 9.35], [6.69, 1.98, 3.61], [9.83, 2.71, 9.54], [9.78, 4.56, 0.81], [4.28, 9.15, 3.51], [9.72, 7.23, 1.36], [7.39, 1.21, 9.96], [4.33, 1.63, 7.11], [10.18, 0.26, 9.08], [8.45, 6.41, 9.93], [7.56, 0.38, 1.91], [7.8, 10.24, 4.3], [9.69, 1.1, 1.17], [9.24, 1.59, 5.2], [3.48, 7.91, 9.58], [3.87, 10.17, 8.77], [6.91, 2.0, 6.07], [1.36, 2.22, 1.04], [0.53, 7.33, 3.48], [6.92, 5.7, 8.36], [4.74, 9.5, 1.0], [4.37, 7.19, 1.77], [7.47, 3.8, 9.65], [0.41, 3.44, 5.3], [5.42, 1.49, 1.4], [6.17, 0.31, 7.82], [8.95, 8.12, 4.77], [1.62, 5.15, 4.2], [0.72, 1.22, 3.49], [1.67, 5.23, 1.84], [5.14, 6.79, 4.1], [8.42, 3.68, 4.16], [3.46, 5.47, 5.88], [8.06, 7.09, 6.77], [0.17, 9.84, 5.69], [3.4, 4.03, 8.42], [3.07, 0.7, 2.18], [7.95, 2.88, 1.61], [4.68, 2.92, 4.9], [5.96, 6.23, 0.17], [7.85, 5.4, 1.89], [9.74, 9.57, 2.79], [1.5, 4.23, 9.98], [8.28, 9.7, 6.72], [6.2, 4.29, 3.32], [9.76, 5.73, 5.08]], "Zr": [[3.82, 8.51, 6.42], [6.28, 8.39, 9.02], [2.01, 8.22, 1.49], [7.04, 8.11, 2.42], [8.53, 4.05, 6.97]]}}, "density": {"method": "The volume that VASP's r²SCAN gave after the learned potential's quench.", "known_error": "Against 31 measured amorphous metals it was 3% high on average, and its root-mean-square error in a change was 9%.", "g_per_cm3": 7.28}}